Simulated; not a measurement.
{"formula": "ZnGa2Se4", "space_group": "P-42m", "property": "lattice thermal conductivity", "of": {"temperature_K": 300}, "method": {"name": "the phonons' Boltzmann equation with three-phonon, four-phonon and isotope scattering, and wave-like tunnelling between branches, on forces from r²SCAN", "program": "The DFT code, phono3py 4.13 and FourPhonon 1.3, with our own scripts for the force constants", "known_error": "In our test of r²SCAN near 300 K on 44 crystals that are bonded in three dimensions, it lay typically 13% above single crystals' measured values and 50% above polycrystals', and one in ten was off by a factor of 2."}, "notes": ["The conductivity is a mean over directions, for the perfect lattice as it is at 0 K, whether or not that survives to this temperature.", "The force constants were fitted to the forces in 148 randomly displaced supercells, with Born charges found by perturbation theory with r²SCAN.", "The strongest bonds set the cubic forces' share, which says little of a loosely held atom.", "The carriers' medians are weighted by the heat that each mode carries, and that of the free path needn't be the product of the other two. These medians follow whichever modes still carry the heat, so more scattering can raise them.", "Branches are counted from the lowest at each wavevector.", "The phonons' mesh has 1,859 wavevectors, and a listed mode's share of the heat is that of all its equivalent wavevectors together. The modes nearest Γ also stand for the longer waves that the mesh misses, so their shares, and those of the lowest frequencies, depend on the mesh.", "Tunnelling between branches is in the conductivity, and is left out of the shares of the heat and of the medians.", "The grains' walls are taken to scatter every phonon. The values by axis within one grain include tunnelling.", "The crystal is taken as perfectly ordered, and any mixing of its elements on one kind of site, as in a solid solution, would usually lower the conductivity, and greatly if their masses differ widely.", "Wavevectors q are in the reciprocal axes of the conventional cell.", "The remaining notes are on the crystal's structure and ground state.", "The gap in r²SCAN is typically 20 to 30% too narrow, by our tests."], "caution": "The crystal's structure or ground state is in some doubt; see the notes after the results.", "structure": {"cell": {"a": 5.463, "c": 5.635}, "sites": [["Zn", "1a", 0, 0, 0], ["Ga", "2f", 0.5, 0, 0.5], ["Se", "4n", 0.2659, 0.2659, 0.2394]], "relaxed_in": "r²SCAN", "starting_structure": "a calculated one from the Alexandria database"}, "values": {"conductivity_W_per_m_K": 10, "conductivity_by_axis_W_per_m_K": {"a": 11, "b": 11, "c": 8.2}, "isotopically_pure_conductivity_W_per_m_K": 11, "conductivity_in_100_nm_grains_W_per_m_K": 5.4, "conductivity_by_axis_within_one_100_nm_grain_W_per_m_K": {"a": 6.0, "b": 6.0, "c": 4.1}, "frequency_below_which_heat_is_carried_in_100_nm_grains_cm-1": {"50%": 57, "90%": 120}, "percent_of_heat_by_the_lowest_three_branches_in_100_nm_grains": 70, "lattice_thermal_diffusivity_mm2_per_s": 6.2, "isochoric_heat_capacity_MJ_per_m3_K": 1.63, "heat_carriers": {"median_free_path_nm": 86, "median_speed_km_per_s": 2.1, "median_lifetime_ps": 37, "percent_of_heat_capacity_that_carries_half_the_heat": 1.9}, "frequency_below_which_heat_is_carried_cm-1": {"50%": 48, "90%": 92}, "percent_of_heat_by_frequency_cm-1": {"0 to 20": 15, "20 to 40": 23, "40 to 60": 34, "60 to 80": 13, "80 to 100": 7, "100 to 120": 2, "120 to 140": 1, "over 140": 4}, "percent_of_heat_by_branch": {"1": 31, "2": 25, "3": 26, "4": 2, "5": 2, "6": 3, "7 to 21": 12}, "modes_that_carry_the_most_heat": [{"branch": 3, "at": "q = (1/13, 0, 0)", "equivalent_wavevectors": 4, "frequency_cm-1": 18, "speed_km_per_s": 3.8, "lifetime_ps": 270, "percent_of_heat": 3.5}, {"branch": 3, "at": "q = (1/13, 0, 1/11)", "equivalent_wavevectors": 8, "frequency_cm-1": 29, "speed_km_per_s": 3.9, "lifetime_ps": 74, "percent_of_heat": 1.9}, {"branch": 3, "at": "q = (0, 0, 1/11)", "equivalent_wavevectors": 2, "frequency_cm-1": 20, "speed_km_per_s": 3.6, "lifetime_ps": 260, "percent_of_heat": 1.8}, {"branch": 1, "at": "q = (1/13, 0, 1/11)", "equivalent_wavevectors": 8, "frequency_cm-1": 14, "speed_km_per_s": 1.9, "lifetime_ps": 290, "percent_of_heat": 1.8}, {"branch": 2, "at": "q = (1/13, 0, 0)", "equivalent_wavevectors": 4, "frequency_cm-1": 14, "speed_km_per_s": 3.0, "lifetime_ps": 210, "percent_of_heat": 1.7}, {"branch": 1, "at": "q = (1/13, 0, 0)", "equivalent_wavevectors": 4, "frequency_cm-1": 12, "speed_km_per_s": 2.6, "lifetime_ps": 220, "percent_of_heat": 1.4}, {"branch": 3, "at": "q = (2/13, 1/13, 1/11)", "equivalent_wavevectors": 16, "frequency_cm-1": 50, "speed_km_per_s": 3.9, "lifetime_ps": 35, "percent_of_heat": 1.4}, {"branch": 1, "at": "q = (2/13, 1/13, 0)", "equivalent_wavevectors": 8, "frequency_cm-1": 22, "speed_km_per_s": 2.9, "lifetime_ps": 100, "percent_of_heat": 1.2}], "heat_capacity_weighted_anharmonic_linewidth_percent_of_frequency": 0.65, "cubic_forces_at_classical_thermal_displacements_percent_of_harmonic": 18, "four_phonon_percent_of_heat_carrying_phonons_scattering": 9, "tunnelling_percent_of_conductivity": 1}, "ground_state": {"method": "r²SCAN", "program": "dft", "energy_above_hull_meV_per_atom": 9, "magnetic_order": "none"}, "notes_on_the_results": {"notes": ["The conductivity would be 10% higher without four-phonon scattering, and 3% lower in the relaxation-time approximation.", "Our own correction for the longest sound waves, which phono3py's mesh samples poorly, gives 8% of the conductivity.", "By the fitted force constants, the lowest optical mode at Γ is 78 cm⁻¹, moving the atoms mostly perpendicular to c, with 44% of its kinetic energy on Se, 32% on Zn and 24% on Ga; and the lowest mode of the waves that double the cell, at A, is 44 cm⁻¹, moving the atoms mostly perpendicular to c, with 56% of its kinetic energy on Se and 44% on Ga. A mode can be low because its atoms are heavy, so these shares needn't show which atom is held most loosely.", "A separate calculation of its harmonic spectrum, by frozen waves, found no imaginary mode at its own wavevectors.", "The remaining notes are on the crystal's structure and ground state.", "The crystal lies 9 meV per atom above another structure of this formula, one from the Materials Project in space group I-4."]}, "run_times": {"this_property": ["Drawing of randomly displaced supercells: 2 s on 4 vCPUs (AMD EPYC).", "r²SCAN single point, 42 runs: from 8 s (28 atoms, 18 k-points) to 25 s (35 atoms, 12 k-points) on 16 vCPUs, summing to 8.2 min.", "r²SCAN single point, 110 runs: from 9 s (21 atoms, 9 k-points) to 36 s (35 atoms, 9 k-points) on 4 vCPUs (AMD EPYC), summing to 41 min.", "r²SCAN DFPT permittivity and Born charges with their ground state (7 atoms, 5×5×5 k-mesh, further k-points of its own for the field's response): 19 s on 16 vCPUs (AMD EPYC).", "phono3py and FourPhonon, phonon Boltzmann transport with three-phonon scattering and randomly sampled four-phonon processes, after a fit of force constants to given forces (7 atoms, 1,859 three-phonon q-points): 4.9 min on 16 vCPUs (AMD EPYC).", "Together these used 6.3 vCPU-hours."]}}